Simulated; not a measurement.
{"material": "amorphous Ge₄₅Sb₂₅Te₃₀", "family": "infrared chalcogenide glasses", "design": {"base": "Ge", "second": "Te", "second_percent": 30, "third": "Sb", "third_percent": 25, "fourth": null, "fourth_percent": 0}, "nominal_atomic_percent": {"Ge": 45.0, "Sb": 25.0, "Te": 30.0}, "method": "One cell of this glass, which learned potentials quenched from the melt and DFT then relaxed. One cell's values scatter about the glass's. The melts were cooled under a load, which was chosen to bring six trial glasses near their measured densities. So fast a quench leaves more disorder than a real glass has, and the composition may really crystallise or unmix. The cells were relaxed in r²SCAN+rVV10 at one k-point, without spin, first by VASP and then more tightly by our DFT code, which moved this cell's atoms by up to 0.05 Å. The density, the neighbours, the spectrum and HSE06's levels are our DFT code's, of the cells as it left them. The moduli, the formation energy and any dielectric constant are VASP's, of the cells as VASP had left them. A cell counts as relaxed if no force is over 0.15 eV/Å. A learned potential proposes how the ions follow a strain or a field, and directions in which it slides are pinned. That can leave one cell's modulus a fifth too high. The moduli are Voigt's averages, an upper bound. Neighbours are counted within 0.4 Å of the sum of their covalent radii but not across four-membered rings, and their means are over the atoms. The mean bond length averages each kind of bond's median. The formation energy is from the elements' crystals and molecules, whose runs had their own cutoff and k-meshes, with no correction. The electrons' responses are plain r²SCAN's. The spectrum is our DFT code's, of independent electrons on a 2×2×2 mesh, with the empty bands raised by HSE06's shift. Tauc's line is fitted where α is 100,000 to 400,000 per cm. The index is at 1550 nm, from that spectrum alone. The index leaves out the defects' absorption, below the Tauc gap or under 0.25 eV in r²SCAN. A nearly gapless cell's index can be a fifth from the others'. In plain r²SCAN this cell's gap is 0.28 eV at Γ, but 0.14 eV on the spectrum's mesh, so a gap at Γ overstates its band gap.", "check_against_measurements": {"summary": "Against measurements on chalcogenide films and glasses, this method's mean error, and its root-mean-square error in a change, were: density 3% low and 4% (32 cases, and 1 with no value); Young's modulus 14% low and 20% (32 cases); index 7% high and 11% (18 cases); dielectric constant κ 4% high and 24% (8 cases, and 2 with no value); Tauc gap 22% low and 29% (27 cases). Over amorphous materials of all sorts, they were 1% high and 2% for 50 bond lengths, and 1% high and 13% for 53 coordination numbers. Between like materials the Tauc gap did no better than predicting no change. There were too few cases to judge dielectric constant κ. No formation energy or thermal conductivity was compared. The check didn't have our DFT code's relaxation, spectra and levels, so the errors with those are untested.", "properties": {"density": {"bar": "met", "least_change_taken_as_resolved": "10%"}, "Young's modulus": {"bar": "missed, with an error in a change of 20%, against a bar of 13% and 44% for predicting no change", "least_change_taken_as_resolved": "22%"}, "refractive index": {"bar": "missed, with an error in a change of 11%, against a bar of 3.5% and 22% for predicting no change", "least_change_taken_as_resolved": "13%"}, "mean bond length": {"bar": "missed, with an error in a change of 2.7% among films, against a bar of 2% and 22% for predicting no change", "least_change_taken_as_resolved": "4%"}, "mean coordination number": {"bar": "missed, with an error in a change of 13% (15% among films), against a bar of 10% and 69% for predicting no change", "least_change_taken_as_resolved": "17%"}}, "failed": {"Tauc gap, between like materials": "an error in a change of 29%, against a bar of 9% and 24% for predicting no change"}}, "atoms_in_the_cell": {"Ge": 46, "Sb": 26, "Te": 31}, "density_g_per_cm3": 5.584, "youngs_modulus_gpa": null, "mean_coordination": 3.204, "mean_bond_length_angstrom": 2.663, "formation_energy_ev_per_atom": 0.101, "refractive_index": 5.202, "tauc_gap_ev": 0.262, "bulk_modulus_gpa": null, "shear_modulus_gpa": null, "hse06_gap_between_levels_at_gamma_ev": 0.435, "failures": ["It gave no response to a field. As VASP had left it, its gap in r²SCAN is under 0.25 eV, which is too narrow for a finite field."], "structure_from_the_learned_potential": {"cubic_cell_side_angstrom": 14.583, "positions_angstrom": {"Ge": [[7.518, 2.293, 3.782], [1.473, 11.636, 13.748], [2.236, 4.974, 12.872], [6.25, 9.612, 1.081], [14.158, 4.754, 6.704], [12.944, 7.635, 3.262], [11.239, 0.451, 4.065], [9.849, 12.457, 7.308], [11.459, 11.234, 3.719], [0.079, 0.048, 1.704], [0.811, 2.943, 12.982], [3.532, 0.537, 14.214], [3.786, 8.312, 8.164], [2.095, 9.78, 5.491], [14.53, 10.726, 6.07], [13.191, 4.001, 12.775], [0.102, 13.967, 11.094], [1.464, 1.629, 0.396], [6.242, 10.806, 9.081], [14.0, 12.79, 0.224], [2.48, 8.299, 10.262], [13.27, 1.556, 3.178], [4.921, 2.849, 11.37], [3.597, 0.827, 11.791], [0.885, 10.224, 10.334], [9.464, 8.76, 13.672], [7.616, 9.173, 3.034], [7.612, 13.04, 3.139], [2.965, 11.006, 3.463], [1.356, 1.512, 11.08], [8.981, 11.019, 3.817], [10.295, 5.231, 14.166], [11.597, 4.524, 6.535], [4.034, 8.606, 12.15], [11.896, 13.043, 5.344], [6.312, 4.378, 4.225], [4.659, 4.603, 13.123], [5.334, 1.585, 0.903], [11.494, 3.062, 14.352], [9.354, 1.498, 5.289], [3.858, 9.43, 1.716], [14.019, 10.962, 8.474], [7.239, 7.836, 14.228], [1.845, 12.236, 11.347], [5.648, 5.554, 2.221], [4.519, 3.876, 0.894]], "Sb": [[9.327, 7.176, 3.328], [3.977, 7.347, 3.357], [5.589, 0.536, 3.326], [1.79, 13.509, 3.406], [2.952, 1.731, 4.27], [11.495, 7.485, 0.254], [2.141, 3.549, 2.088], [4.144, 13.252, 10.33], [5.906, 8.913, 5.041], [12.955, 4.011, 2.14], [10.791, 11.237, 11.021], [1.005, 6.439, 0.164], [14.577, 13.343, 5.658], [8.088, 5.802, 1.173], [1.769, 2.559, 8.632], [11.556, 10.134, 8.514], [12.49, 10.74, 1.219], [2.294, 9.026, 14.182], [6.006, 6.747, 12.084], [2.396, 7.157, 6.051], [5.769, 2.222, 7.846], [9.02, 2.436, 1.537], [12.116, 7.501, 9.543], [13.476, 6.742, 12.721], [10.123, 2.435, 11.882], [4.116, 4.175, 9.201]], "Te": [[1.292, 5.963, 10.578], [8.474, 12.454, 9.806], [14.557, 2.046, 5.389], [7.691, 6.152, 5.514], [9.179, 5.093, 11.816], [10.25, 2.462, 7.511], [13.447, 13.542, 8.849], [6.317, 8.064, 8.793], [5.285, 11.725, 4.48], [4.104, 4.145, 5.575], [5.492, 10.764, 11.765], [9.501, 8.715, 11.082], [3.299, 10.849, 7.614], [12.49, 3.031, 10.431], [8.604, 10.281, 6.292], [3.664, 12.696, 0.503], [3.475, 0.409, 7.815], [6.908, 12.076, 0.377], [10.235, 6.44, 7.728], [7.071, 1.768, 10.354], [12.359, 9.303, 5.354], [10.764, 4.281, 3.924], [10.001, 14.34, 1.895], [0.038, 5.726, 4.217], [7.965, 14.016, 6.063], [13.756, 9.963, 12.29], [0.192, 9.407, 2.317], [12.751, 14.025, 12.879], [9.627, 11.261, 14.453], [14.391, 7.427, 7.673], [7.458, 1.35, 14.026]]}}, "structure_relaxed_by_dft": {"cubic_cell_side_angstrom": 14.599, "positions_angstrom": {"Ge": [[7.633, 2.307, 3.672], [1.357, 11.606, 13.673], [2.262, 4.935, 12.905], [6.166, 9.538, 1.211], [14.253, 4.942, 6.746], [13.131, 7.683, 3.112], [11.258, 0.455, 4.002], [9.966, 12.621, 7.415], [11.447, 11.368, 3.6], [0.093, 14.567, 1.718], [0.846, 2.909, 12.973], [3.517, 0.489, 14.251], [3.984, 8.381, 8.136], [1.995, 9.851, 5.639], [14.39, 10.765, 6.038], [13.267, 4.027, 12.845], [0.071, 13.984, 11.001], [1.451, 1.593, 0.396], [6.312, 10.929, 9.227], [13.984, 12.81, 0.174], [2.576, 8.301, 10.238], [13.299, 1.533, 3.089], [4.975, 2.826, 11.352], [3.637, 0.804, 11.826], [0.912, 10.196, 10.261], [9.299, 8.886, 13.706], [7.687, 9.166, 3.063], [7.178, 12.787, 3.178], [2.933, 11.023, 3.594], [1.395, 1.482, 11.053], [8.947, 11.09, 3.887], [10.236, 5.389, 14.063], [11.704, 4.547, 6.496], [3.982, 8.635, 12.252], [11.846, 13.095, 5.338], [6.378, 4.384, 4.068], [4.677, 4.548, 13.15], [5.382, 1.475, 0.906], [11.45, 3.261, 14.348], [9.381, 1.469, 5.246], [3.786, 9.389, 1.897], [13.925, 10.845, 8.465], [7.128, 7.837, 14.286], [1.807, 12.253, 11.298], [5.618, 5.657, 2.127], [4.596, 3.802, 0.931]], "Sb": [[9.468, 7.167, 3.029], [3.965, 7.305, 3.571], [5.735, 0.496, 3.374], [1.748, 13.523, 3.518], [2.828, 1.797, 4.285], [11.364, 7.641, 0.277], [2.178, 3.554, 2.036], [4.174, 13.238, 10.379], [6.078, 8.618, 5.096], [12.982, 3.948, 1.982], [10.885, 11.095, 11.018], [1.017, 6.379, 0.224], [14.511, 13.378, 5.738], [8.047, 5.706, 1.012], [1.826, 2.582, 8.633], [11.51, 9.839, 8.56], [12.448, 10.77, 1.092], [2.222, 9.04, 14.333], [5.934, 6.747, 12.157], [2.408, 7.262, 6.105], [5.789, 2.216, 7.767], [9.101, 2.327, 1.393], [12.066, 7.258, 9.671], [13.549, 6.78, 12.836], [10.127, 2.365, 11.971], [4.161, 4.171, 9.182]], "Te": [[1.288, 5.977, 10.661], [8.522, 12.426, 9.94], [0.103, 2.194, 5.239], [7.922, 6.084, 5.359], [9.136, 5.022, 11.732], [10.37, 2.438, 7.416], [13.056, 13.328, 9.053], [6.517, 8.256, 8.858], [5.265, 11.604, 4.736], [4.252, 4.154, 5.583], [5.477, 10.821, 11.905], [9.413, 8.627, 11.14], [3.297, 10.946, 7.685], [12.466, 3.068, 10.52], [8.665, 10.474, 6.39], [3.509, 12.652, 0.481], [3.515, 0.395, 7.793], [6.772, 12.032, 0.47], [10.228, 6.378, 7.715], [7.126, 1.766, 10.277], [12.284, 9.306, 5.139], [10.877, 4.322, 3.835], [10.12, 14.333, 1.787], [0.206, 5.917, 4.262], [7.991, 14.134, 6.302], [13.83, 9.928, 12.268], [0.188, 9.652, 2.261], [12.871, 14.253, 12.908], [9.45, 11.478, 14.146], [14.332, 7.429, 7.883], [7.461, 1.245, 13.959]]}}, "structure_as_vasp_had_left_it": {"cubic_cell_side_angstrom": 14.615, "positions_angstrom": {"Ge": [[7.646, 2.308, 3.678], [1.344, 11.608, 13.683], [2.269, 4.942, 12.925], [6.172, 9.546, 1.214], [14.266, 4.94, 6.759], [13.151, 7.696, 3.108], [11.276, 0.455, 4.013], [9.959, 12.645, 7.442], [11.455, 11.393, 3.61], [0.086, 14.587, 1.713], [0.851, 2.913, 12.988], [3.525, 0.48, 14.261], [3.992, 8.38, 8.143], [1.987, 9.85, 5.646], [14.399, 10.781, 6.039], [13.282, 4.028, 12.859], [0.07, 14.002, 11.013], [1.458, 1.59, 0.395], [6.322, 10.942, 9.225], [13.99, 12.827, 0.17], [2.579, 8.31, 10.248], [13.316, 1.541, 3.094], [4.982, 2.832, 11.36], [3.646, 0.803, 11.832], [0.913, 10.209, 10.265], [9.311, 8.901, 13.725], [7.702, 9.18, 3.067], [7.164, 12.79, 3.181], [2.931, 11.028, 3.602], [1.397, 1.485, 11.062], [8.953, 11.114, 3.901], [10.254, 5.399, 14.071], [11.711, 4.554, 6.509], [3.986, 8.639, 12.265], [11.861, 13.112, 5.362], [6.393, 4.39, 4.073], [4.688, 4.554, 13.163], [5.397, 1.468, 0.899], [11.461, 3.263, 14.361], [9.393, 1.468, 5.254], [3.79, 9.395, 1.906], [13.933, 10.857, 8.47], [7.138, 7.845, 14.303], [1.809, 12.266, 11.309], [5.63, 5.661, 2.127], [4.612, 3.798, 0.93]], "Sb": [[9.494, 7.179, 3.028], [3.971, 7.305, 3.579], [5.739, 0.496, 3.377], [1.743, 13.535, 3.514], [2.848, 1.756, 4.297], [11.383, 7.656, 0.281], [2.195, 3.541, 2.053], [4.181, 13.248, 10.379], [6.091, 8.622, 5.108], [12.999, 3.961, 1.981], [10.901, 11.115, 11.034], [1.018, 6.381, 0.236], [14.535, 13.406, 5.754], [8.065, 5.708, 1.013], [1.821, 2.586, 8.633], [11.51, 9.85, 8.564], [12.444, 10.784, 1.091], [2.224, 9.044, 14.353], [5.951, 6.754, 12.161], [2.41, 7.255, 6.11], [5.792, 2.234, 7.765], [9.113, 2.334, 1.391], [12.081, 7.268, 9.687], [13.569, 6.787, 12.847], [10.129, 2.368, 11.98], [4.157, 4.186, 9.191]], "Te": [[1.286, 5.983, 10.676], [8.527, 12.452, 9.966], [0.111, 2.194, 5.249], [7.941, 6.093, 5.365], [9.145, 5.035, 11.738], [10.361, 2.451, 7.43], [13.069, 13.347, 9.065], [6.53, 8.26, 8.868], [5.262, 11.611, 4.754], [4.263, 4.157, 5.585], [5.483, 10.83, 11.91], [9.421, 8.64, 11.156], [3.291, 10.952, 7.696], [12.478, 3.076, 10.527], [8.662, 10.488, 6.409], [3.515, 12.656, 0.479], [3.521, 0.396, 7.798], [6.77, 12.044, 0.46], [10.237, 6.393, 7.725], [7.141, 1.785, 10.279], [12.287, 9.314, 5.141], [10.884, 4.324, 3.837], [10.152, 14.354, 1.784], [0.211, 5.924, 4.272], [7.983, 14.159, 6.317], [13.844, 9.941, 12.28], [0.188, 9.676, 2.261], [12.881, 14.285, 12.92], [9.468, 11.495, 14.165], [14.35, 7.433, 7.899], [7.481, 1.233, 13.967]]}}, "notes_on_the_results": {"why_null": "Values of youngs_modulus_gpa, bulk_modulus_gpa and shear_modulus_gpa that aren't known to be sound are left out."}, "run_times": ["melt and quench on a learned NEP in LAMMPS, and an anneal on PET-MAD-S 1.6, 6 runs (97 to 103 atoms): 783 to 1,374 s each on 4 vCPUs (AMD EPYC, Intel Xeon).", "r²SCAN+rVV10 relaxation in our DFT code, 6 runs (97 to 103 atoms): 83 to 186 s each on 8 vCPUs (AMD EPYC).", "r²SCAN optical spectrum and HSE06 levels in our DFT code, 6 runs (97 to 103 atoms): 94 to 158 s each on 16 vCPUs (AMD EPYC)."]}